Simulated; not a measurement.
{"formula": "Au3Ge2Bi2", "space_group": "C2/m", "property": "relaxed structure and formation energy", "method": {"name": "r²SCAN+rVV10", "program": "dft"}, "notes": ["The values with spin–orbit coupling rest on a further run, with no atom moved. All the others leave it out.", "The hull is built from a list of measured and predicted phases of these elements, in the same method. Most of those were relaxed by a learned potential and then loosely by DFT, which in a few left the potential's cell as it was.", "In our tests the cohesive energies of 22 transition metals missed by 0.4 eV per atom on average, and a compound carries its elements' errors in proportion.", "Without spin–orbit coupling, which lowers free atoms of Tl, Pb, Bi and Po, the cohesive energy is too high.", "The states at the Fermi level are averaged over about 0.1 eV.", "A label such as Au1 counts that element's sites, in the structure's order.", "The formation energy is relative to fcc Au, diamond Ge and rhombohedral Bi.", "Our list of phases has no other structure of this formula, so none was compared."], "structure": {"cell": {"a": 10.987, "b": 4.291, "c": 7.207, "beta": 88.25}, "sites": [["Au", "2a", 0, 0, 0], ["Au", "4i", 0.2223, 0, 0.7638], ["Ge", "4i", 0.3637, 0, 0.0486], ["Bi", "4i", 0.1383, 0, 0.3881]], "relaxed_in": "r²SCAN+rVV10", "before_relaxation": {"source": "a calculated one from the Alexandria database", "space_group": "C2/m", "cell": {"a": 10.797, "b": 4.416, "c": 7.47, "beta": 90.75}, "sites": [["Au", "2a", 0, 0, 0], ["Au", "4i", 0.2161, 0, 0.7594], ["Ge", "4i", 0.3612, 0, 0.049], ["Bi", "4i", 0.1412, 0, 0.381]]}}, "values": {"formation_energy_eV_per_atom": 0.121, "energy_above_hull_meV_per_atom": 123, "cohesive_energy_eV_per_atom": 3.4, "band_gap_eV": 0.0, "states_at_fermi_level_per_eV_per_atom": 0.37, "unenhanced_sommerfeld_coefficient_mJ_per_K2_per_mol_of_atoms": 0.87, "density_g_per_cm3": 11.29, "volume_Å3_per_atom": 24.26, "magnetic_order": "none", "formation_energy_with_spin_orbit_eV_per_atom": 0.115, "band_gap_with_spin_orbit_eV": 0.0, "states_at_fermi_level_with_spin_orbit_per_eV_per_atom": 0.31, "dimensions_of_bonding": 3, "is_polar": false, "nearest_neighbours_Å": {"Au–Ge": 2.61, "Au–Bi": 2.84}, "neighbours": {"Au1": "4 Ge at 2.63 Å, 2 Au at 2.93 Å and 2 Bi at 3.22 Å", "Au2": "3 Ge (1 at 2.61 and 2 at 2.69 Å), 3 Bi (2 at 2.84 and 1 at 2.89 Å) and 1 Au at 2.93 Å", "Ge": "5 Au (1 at 2.61, 2 at 2.63 and 2 at 2.69 Å) and 1 Ge at 3.06 Å", "Bi": "4 Au (2 at 2.84, 1 at 2.89 and 1 at 3.22 Å) and 1 Bi at 3.40 Å"}, "shortest_distances_of_other_pairs_Å": {"Ge–Bi": 3.43}, "lowest_mixture_of_other_formulas": [{"formula": "AuBi", "space_group": "P6_3/mmc", "share_of_atoms": 0.571, "formation_energy_eV_per_atom": -0.004, "structure_is_from": "Alexandria"}, {"formula": "Ge", "share_of_atoms": 0.286}, {"formula": "Au", "share_of_atoms": 0.143}], "energy_above_that_mixture_meV_per_atom": 123}, "notes_on_the_results": {"notes": ["DFT reaches this structure both by itself and after a learned potential has taken the relaxation's first steps. No distortion of lower symmetry was looked for, except any that an order of spins or orbitals brings, so the crystal may be unstable against one.", "No lower state came from starting with parallel spins."], "on_the_method": {"known_error": "On compounds with a large volume per atom in our tests, it missed measured formation enthalpies by 0.06 eV per atom and volumes by 1.7% on average. Its competing phases and elements may have used any of our builds. Put on one zero, their energies agreed within 0.13 meV per atom in nine of ten, but about one magnetic run in fifty ended in another state."}}, "run_times": {"relaxation_and_ground_state": ["The learned potential PET-MAD, first guess at the structure, which DFT may not use (7 atoms): 12 s on 4 vCPUs (Intel Xeon).", "r²SCAN+rVV10 single point, 3 runs (7 atoms): from 13 s (200 k-points, light settings) to 18 s (60 k-points, spin-polarised) on 4 vCPUs (Intel Xeon), summing to 48 s.", "r²SCAN+rVV10 single point, 3 runs (7 atoms): from 9 s to 28 s (both of those: 200 k-points, spin-polarised, light settings) on 16 vCPUs (Intel Xeon), summing to 49 s.", "r²SCAN+rVV10 relaxation, 3 runs (7 atoms): from 13 s (240 k-points, 5 steps) to 28 s (576 k-points, 5 steps) on 16 vCPUs (Intel Xeon), summing to 63 s.", "r²SCAN+rVV10 relaxation (7 atoms, 72 k-points, 6 steps): 24 s on 4 vCPUs (Intel Xeon).", "r²SCAN+rVV10 single point with band energies (7 atoms, 288 k-points, bands at 353 k-points): 16 s on 16 vCPUs (Intel Xeon).", "r²SCAN+rVV10 single point with density of states (7 atoms, 108 k-points, 864-point k-mesh for the density of states): 8 s on 16 vCPUs (Intel Xeon).", "r²SCAN+rVV10+SOC single point with density of states (7 atoms, 108 k-points, 864-point k-mesh for the density of states): 23 s on 16 vCPUs (AMD EPYC).", "Together these used 48 vCPU-minutes."]}}